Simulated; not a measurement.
{"formula": "MgCr2O2(PO4)2", "space_group": "Fddd", "property": "orbital make-up of the electronic states", "method": {"name": "r²SCAN+U (U = 1 eV on Cr), with Löwdin's projections of the states", "program": "our DFT code", "known_error": "In our tests on eleven compounds of Cr to Ni, VASP's U, which acts on other orbitals than our DFT code's, gave the d states 1 to 9 points more of the valence edge, in one made the lowest empty state another band's, and moved the d states' centre up by up to 0.4 eV and the anion's p down by up to 0.6 in the five where those were compared, while another choice of orbitals often changes a share by 10 to 60% of itself."}, "notes": ["Our DFT code projects the states on free atoms' orbitals, made orthogonal by Löwdin's method, and our own script averages over energy, so counts and shares are approximate.", "A shell's centre is the mean energy of the middle 80% of its filled states, over all its element's atoms, and its marks are the means around their 10% and 90% points. Its count includes its share of the bonds, so a formally empty shell has one too.", "What a shell has below the lowest energy that is counted, as in the 2s bands of N, O and F, is left out, so its count can be short.", "Energies are from the Fermi level, and states are counted down to −12 eV. A shell may have gaps between its marks, so its centre is a mean and needn't be a level. Weight in a distant band can pull a mark far out, and the centre too.", "The U lowers the filled states of the shell that it acts on and raises the empty ones, so these figures depend on its size.", "Densities of states are of both spins, and are converged to about 5%, except beside narrow peaks and in dips. Those at the Fermi level are averaged over about 0.1 eV, so beside a steep edge they take in its tail.", "The rest of the states lies in shells that aren't named, such as most elements' outer s, or in no orbital, as between the atoms. Most metals' empty p shells aren't projected on, so their neighbours' counts and shares take in part of that weight.", "The remaining notes are on the crystal's structure and ground state.", "r²SCAN+U can choose the wrong magnetic order, or give one to a crystal that really has none."], "caution": "The crystal's structure or ground state is in some doubt; see the notes after the results.", "values": {"filled_shells": {"Cr 3d": {"electrons_per_atom": 4.0, "centre_eV": -3.78, "lower_mark_eV": -6.8, "upper_mark_eV": -1.1}, "P 3p": {"electrons_per_atom": 1.0, "centre_eV": -6.72, "lower_mark_eV": -7.7, "upper_mark_eV": -3.9}, "O 2p": {"electrons_per_atom": 5.0, "centre_eV": -4.31, "lower_mark_eV": -7.6, "upper_mark_eV": -2.0}}, "states_at_the_fermi_level_per_eV_per_atom": 0.09, "mean_states_per_eV_per_atom_in_ranges_from_the_fermi_level": {"−1.5 to 0 eV": 0.13, "−0.3 to 0 eV": 0.1, "0 to 0.3 eV": 0.11, "0 to 1.5 eV": 0.089}, "shares_at_the_fermi_level_percent": {"O 2p": 52, "Cr 3d": 43, "the rest": 5}, "states_at_the_fermi_level_per_eV_per_atom_of_its_element": {"Cr 3d": 0.29, "P 3p": 0.001, "O 2p": 0.071}}, "structure": {"origin_choice": 2, "cell": {"a": 7.047, "b": 11.063, "c": 15.775}, "sites": [["Mg", "8a", 0.125, 0.125, 0.125], ["Cr", "16d", 0.5, 0.5, 0.5], ["P", "16g", 0.125, 0.125, 0.3334], ["O", "16g", 0.125, 0.125, 0.5432], ["O", "32h", 0.0469, 0.3647, 0.5251], ["O", "32h", 0.098, 0.0124, 0.8595]], "relaxed_in": "r²SCAN+U (U = 1 eV on Cr)", "starting_structure": "a calculated one from the Materials Project"}, "ground_state": {"method": "r²SCAN+U", "program": "our DFT code", "energy_above_hull_meV_per_atom": 83, "magnetic_order": "ferromagnetic", "kind_of_order_is_decided_in_this_method": false}, "notes_on_the_results": {"notes": ["Within 1.5 eV of the Fermi level the density of states, per eV and atom and averaged over about 0.1 eV, is highest (0.32) at −1.35 eV. Within 1.5 eV of the Fermi level it is lowest (0.000) at the upper end of that range.", "The remaining notes are on the crystal's structure and ground state.", "The search of magnetic orders also led to another form, with space group Fdd2 and 10.32 Å³ per atom, which is 4 meV per atom lower.", "Another structure of this formula, one from the Materials Project in space group P1, lies 47 meV per atom below the crystal.", "The magnetic order is undecided, since the lowest states are too close to rank with confidence.", "The electrons with a U may settle in several states, and this is the lowest that a search found in this cell.", "The ground state's Fermi level lies about 1.2 eV below a gap of about 0.6 eV, with 4 holes between them for every 30 atoms.", "The crystal comes out as a metal with its U, which suits insulators: a U favours moments, and an order of charges or orbitals that would open a gap can be missed."]}, "run_times": {"this_property": ["Our DFT code, r²SCAN+U single point with density of states (30 atoms, 7×7×7 k-mesh, 12×12×12 k-mesh for the density of states, spin-polarised): 13 min on 16 vCPUs (Intel Xeon)."]}}